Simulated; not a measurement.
{"formula": "EuPdSi3", "space_group": "I4mm", "property": "electric field gradients and quadrupole couplings", "method": {"name": "r²SCAN", "program": "our DFT code", "known_error": "In our tests on 74 crystals, none a known magnet or with a U, 83 quadrupole couplings lay typically 10% from the measured ones, but small ones can be far off, and in four salts with nearly degenerate d orbitals Fe's Mössbauer splittings were mostly 1.6 to 3 times too large."}, "notes": ["The gradients are for atoms at rest. Vzz is the tensor's principal value of largest size. A coupling is the size of eQVzz/h, for the isotope's tabulated quadrupole moment Q (Stone, IAEA, INDC(NDS)-0833, 2021). A site's number counts its element's sites in the structure's order.", "Spin–orbit coupling is left out, which can move the gradients at and beside Eu. In our tests it moved some heavy elements' by next to nothing, and Bi's in Bi₂Se₃ by over half.", "The gradient at Pd is what is left of large parts that cancel. In our repeats of gradients over 0.3 × 10²¹ V/m² that passed our other checks, our DFT code's and VASP's sizes differed by over a quarter at 3 of 36 sites of Pd and 12 of 55 of Pt.", "We haven't compared a gradient at Eu with measurement, so the known error doesn't cover it.", "The gradients are those of the magnetic state, whose order, uneven filling of the orbitals or slight distortion can give a site a gradient or an asymmetry that the structure's symmetry forbids. Where it makes a site's atoms differ, the largest is given. An NQR line leaves out the hyperfine field of that order, which would split it.", "The remaining notes are on the crystal's structure and ground state.", "r²SCAN puts Eu's filled 4f levels too high, which narrows the gap of a compound of divalent Eu or closes it, and its volume can be 5% too small. It also binds trivalent Eu too weakly, by about 0.6 eV for each Eu atom beyond its usual error, in our test against measurement.", "r²SCAN can choose the wrong magnetic order in a metal."], "caution": "Some of these results are doubtful; see the notes after them.", "structure": {"cell": {"a": 4.273, "c": 9.82}, "sites": [["Eu", "2a", 0, 0, 0], ["Pd", "2a", 0, 0, 0.3541], ["Si", "2a", 0, 0, 0.6007], ["Si", "4b", 0, 0.5, 0.2392]], "relaxed_in": "r²SCAN", "starting_structure": "a calculated one from the Alexandria database"}, "values": {"sites": {"Eu": {"Vzz_1e21_V_per_m2": 2.96, "asymmetry": 0.08, "Vzz_axis": "along c (towards a neighbouring Pd)", "isotope": "151Eu", "quadrupole_coupling_size_MHz": 64.7, "highest_NQR_line_MHz": 19.4}, "Pd": {"Vzz_1e21_V_per_m2": -2.08, "asymmetry": 0.03, "isotope": "105Pd", "quadrupole_coupling_size_MHz": 33.2, "highest_NQR_line_MHz": 9.95}, "Si1": {"Vzz_1e21_V_per_m2": -2.55, "asymmetry": 0.01}, "Si2": {"Vzz_1e21_V_per_m2": 3.92, "asymmetry": 0.64}}}, "ground_state": {"method": "r²SCAN", "program": "our DFT code", "energy_above_hull_meV_per_atom": 7, "magnetic_order": "antiferromagnetic", "kind_of_order_is_decided_in_this_method": false}, "notes_on_the_results": {"notes": ["At Pd, Si1 and Si2, a coarser mesh of k-points may change the gradient by up to a quarter, or by 0.04 × 10²¹ V/m² where it is small.", "The remaining notes are on the crystal's structure and ground state.", "The magnetic order is undecided, since the lowest states are too close to rank with confidence."]}, "run_times": {"this_property": ["Our DFT code, r²SCAN single point with electric field gradients, 2 runs (10 atoms, spin-polarised): 1.9 min (2,160 k-points) and 2.0 min (1,024 k-points) on 16 vCPUs (Intel Xeon)."]}}